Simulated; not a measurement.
{"formula": "CuAl2O4", "space_group": "Fd-3m", "property": "relaxed structure and ground state", "method": {"name": "HSEsol", "program": "dft", "in_general": "The crystal is relaxed with density functional theory in a plane-wave PAW code, using HSEsol, a hybrid of PBEsol with a quarter of exact exchange at short range, with spin. DFT starts from a learned potential's guess (PET-MAD or PET-OMat) where that lies near the starting structure, and from the starting structure too where the guess goes far. A few collinear magnetic orders are tried wherever a moment survives, and the relaxation keeps the starting symmetry unless such an order lowers it. All this is at 0 K, for perfectly ordered crystals, without zero-point energy, spin–orbit coupling, a Hubbard U or long-range dispersion forces. Here r²SCAN relaxes each crystal first and searches its magnetic orders. HSEsol then relaxes it again on a coarser k-mesh, and its energy is corrected to the usual mesh by the change that r²SCAN shows between the two. In HSE06, where we tested it, that leaves an error of about 2 meV per atom in an insulator, and up to 20 in a metal. Where both functionals give a crystal no moments and a gap of over 0.15 eV, and r²SCAN shows that the coarser mesh displaces its structure, that is corrected in the same way.", "caveats": ["HSEsol keeps HSE06's screening length, which HSE06's authors chose partly by its agreement with 13 solids' measured band gaps, and this crystal may have been among them.", "It is calculated as a normal spinel, with all the Cu on the tetrahedral sites. Real samples are partly inverted."]}, "structure": {"origin_choice": 2, "cell": {"a": 8.025}, "sites": [["Cu", "8a", 0.125, 0.125, 0.125], ["Al", "16d", 0.5, 0.5, 0.5], ["O", "32e", 0.264, 0.264, 0.264]], "relaxed_in": "HSEsol", "starting_structure": "a calculated one from the Materials Project", "before_relaxation": {"space_group": "Fd-3m", "origin_choice": 2, "cell": {"a": 8.062}, "sites": [["Cu", "8a", 0.125, 0.125, 0.125], ["Al", "16d", 0.5, 0.5, 0.5], ["O", "32e", 0.2645, 0.2645, 0.2645]]}}, "values": {"volume_Å3_per_atom": 9.23, "density_g_per_cm3": 4.67, "formation_energy_eV_per_atom": -2.497, "band_gap_eV": 2.69, "least_direct_gap_eV": 2.71, "magnetic_order": "antiferromagnetic", "net_spin_moment_μB_per_formula_unit": 0.0, "largest_atomic_spin_moment_μB": 0.77}, "notes_on_the_results": {"notes": ["Relaxed CuAl₂O₄: space group Fd-3m, 14 atoms in the primitive cell, 9.23 Å³ per atom, 4.67 g/cm³", "Neighbours: Cu has 4 O at 1.93 Å [CuO₄ tetrahedron]. Al has 6 O at 1.90 Å [AlO₆ octahedron, angles 83 to 97°]. O has 3 Al at 1.90 Å and 1 Cu at 1.93 Å. The shortest Al–Al distance is 2.84 Å, Cu–Al 3.33 Å and Cu–Cu 3.47 Å.", "Formation energy: −2.497 eV per atom, from fcc Cu (space group Fm-3m), fcc Al (space group Fm-3m) and O₂ molecules.", "Magnetism: antiferromagnetic, with no net moment. Spins are opposed in 1/4 of the Cu–Cu pairs at 3.47 Å. The spins form (111) layers 1.2 to 3.5 Å apart, two up and two down. The moments within atomic spheres, whose radii are about 0.4 of each atom's shortest bond and so grow with it, are Cu ±0.77; O ±0.08 and ±0.01 μB. r²SCAN searched the magnetic orders from 20 collinear starts, and its best with opposed spins was then relaxed in HSEsol, as were parallel spins. In HSEsol it lies 4.1 meV per Cu below them.", "This order strains the crystal by up to 1.6% and shifts atoms by up to 0.04 Å, which is averaged out in the structure above. Before that averaging, Cu has 4 O (1 at 1.85 and 3 at 1.96 Å).", "r²SCAN had relaxed the crystal to 9.42 Å³ per atom.", "Band gap (HSEsol): 2.69 eV, indirect. The least direct gap is 2.71 eV. That is in the zone of the magnetic cell, which is twice as large as the crystal's primitive cell and folds its bands. On this structure r²SCAN's gap is 0.22 eV, and its least direct gap is 0.24 eV."]}, "run_times": {"this_calculation": ["r²SCAN single point, 3 runs (14 atoms, spin-polarised): from 8 s to 27 s (both of those: 5×5×5 k-mesh, light settings) on 4 vCPUs (AMD EPYC), summing to 45 s.", "r²SCAN relaxation, 5 runs (spin-polarised): from 8 s (14 atoms, 7×7×7 k-mesh, 5 steps) to 16 s (28 atoms, 196 k-points, 6 steps) on 16 vCPUs (AMD EPYC), summing to 62 s.", "r²SCAN single point, 18 runs: from 3 s (14 atoms, 5×5×5 k-mesh, light settings) to 26 s (14 atoms, 7×7×7 k-mesh, spin-polarised) on 4 vCPUs, summing to 4.3 min.", "r²SCAN single point, 11 runs (spin-polarised): from 4 s (28 atoms, 98 k-points, light settings) to 11 s (28 atoms, 108 k-points, light settings) on 16 vCPUs, summing to 88 s.", "HSEsol single point, 5 runs (spin-polarised): from 36 s (14 atoms, 4×4×4 k-mesh) to 1.9 min (28 atoms, 32 k-points) on 16 vCPUs (AMD EPYC), summing to 5.9 min.", "PBEsol+U single point, 4 runs (spin-polarised): from 14 s (14 atoms, 3×3×3 k-mesh) to 19 s (28 atoms, 16 k-points) on 4 vCPUs (Intel Xeon), summing to 67 s.", "PBEsol+U search for the lowest filling of the orbitals, 2 runs (spin-polarised, light settings): 45 s (14 atoms, 3×3×3 k-mesh) and 68 s (28 atoms, 16 k-points) on 4 vCPUs (Intel Xeon).", "HSEsol relaxation, 2 runs (spin-polarised, 5 steps): 3.5 min (14 atoms, 4×4×4 k-mesh) and 7.0 min (28 atoms, 32 k-points) on 16 vCPUs.", "r²SCAN single point with band energies, 2 runs (28 atoms, 200 k-points, spin-polarised): 12 s (bands at 14 k-points) and 13 s (bands at 68 k-points) on 16 vCPUs (AMD EPYC).", "Together these used 5.7 vCPU-hours."]}}